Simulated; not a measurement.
{"formula": "Na2Se", "space_group": "Fm-3m", "property": "relaxed structure and ground state", "method": {"name": "HSEsol", "program": "dft", "in_general": "The crystal is relaxed with density functional theory in a plane-wave PAW code, using HSEsol, a hybrid of PBEsol with a quarter of exact exchange at short range, with spin. DFT starts from a learned potential's guess (PET-MAD or PET-OMat) where that lies near the starting structure, and from the starting structure too where the guess goes far. A few collinear magnetic orders are tried wherever a moment survives, and the relaxation keeps the starting symmetry unless such an order lowers it. All this is at 0 K, for perfectly ordered crystals, without zero-point energy, spin–orbit coupling, a Hubbard U or long-range dispersion forces. Here r²SCAN relaxes each crystal first and searches its magnetic orders. HSEsol then relaxes it again on a coarser k-mesh, and its energy is corrected to the usual mesh by the change that r²SCAN shows between the two. In HSE06, where we tested it, that leaves an error of about 2 meV per atom in an insulator, and up to 20 in a metal. Where both functionals give a crystal no moments and a gap of over 0.15 eV, and r²SCAN shows that the coarser mesh displaces its structure, that is corrected in the same way.", "caveats": ["HSEsol keeps HSE06's screening length, which HSE06's authors chose partly by its agreement with 13 solids' measured band gaps, and this crystal may have been among them."]}, "structure": {"cell": {"a": 6.75}, "sites": [["Na", "8c", 0.25, 0.25, 0.25], ["Se", "4a", 0, 0, 0]], "relaxed_in": "HSEsol", "starting_structure": "a measured one from the Crystallography Open Database", "before_relaxation": {"space_group": "Fm-3m", "cell": {"a": 6.809}, "sites": [["Na", "8c", 0.25, 0.25, 0.25], ["Se", "4a", 0, 0, 0]]}}, "values": {"volume_Å3_per_atom": 25.63, "density_g_per_cm3": 2.7, "formation_energy_eV_per_atom": -1.176, "band_gap_eV": 2.94, "least_direct_gap_eV": 2.94, "magnetic_order": "none"}, "measured": ["Measured at an unlisted temperature: a = 6.809 Å (Zintl et al., Zeitschrift für Elektrochemie und angewandte physikalische Chemie 40, 588, 1934; COD 1011378). Cells that old were often given in kX units, and so may be 0.2% too short. The relaxed volume is 2.6% smaller."], "notes_on_the_results": {"notes": ["Relaxed Na₂Se: space group Fm-3m, 3 atoms in the primitive cell, 25.63 Å³ per atom, 2.70 g/cm³", "Neighbours: Na has 4 Se at 2.92 Å [NaSe₄ tetrahedron]. Se has 8 Na at 2.92 Å [SeNa₈ cube]. The shortest Na–Na distance is 3.37 Å.", "Formation energy: −1.176 eV per atom, from bcc Na (space group Im-3m) and trigonal Se (space group P3_121).", "Magnetism: no moments.", "r²SCAN had relaxed the crystal to 25.98 Å³ per atom.", "Band gap (HSEsol): 2.94 eV, direct, at Γ. On this structure r²SCAN's gap is 2.71 eV, and direct."]}, "run_times": {"this_calculation": ["r²SCAN single point, 4 runs (3 atoms): from 2 s (8×8×8 k-mesh) to 4 s (5×5×5 k-mesh, spin-polarised) on 4 vCPUs (Intel Xeon), summing to 11 s.", "r²SCAN relaxation (3 atoms, 5×5×5 k-mesh, 3 steps): 4 s on 4 vCPUs (Intel Xeon).", "HSEsol relaxation (3 atoms, 4×4×4 k-mesh, 4 steps): 15 s on 16 vCPUs (AMD EPYC).", "r²SCAN single point with band energies, 2 runs (3 atoms, 5×5×5 k-mesh): 2 s (bands at 47 k-points) and 2 s (bands at 9 k-points) on 4 vCPUs (Intel Xeon).", "HSEsol single point with band energies (3 atoms, 5×5×5 k-mesh, bands at 1 k-point): 3 s on 16 vCPUs (AMD EPYC).", "Together these used 6.1 vCPU-minutes."]}}